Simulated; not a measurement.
{"formula": "Pt2AgZn6", "space_group": "C2/m", "property": "Bader charges", "method": {"name": "r²SCAN, with Bader's analysis of the density", "program": "our DFT code", "known_error": "In our tests on over 100 crystals, our DFT code's and VASP's mean charges of an element differed by 0.01 e in the median, and by about 0.3 e at most, in perchlorates, where our DFT code's match a calculation with all the electrons."}, "notes": ["Sites are numbered by element in the order of the structure's list, and are given only where an element's atoms differ by 0.05 e or more.", "A Bader charge is not an oxidation state: in a salt it's usually smaller, and in an alloy it also counts how the atoms share the space.", "Our own script averages the atoms' charges, and gives any maximum of the density on a bond between two like atoms of a non-metal or metalloid to those atoms.", "Electrons between the atoms, as in an electride, count as an atom's unless the density has a maximum there.", "The values leave out spin–orbit coupling."], "values": {"mean_charges_e": {"Pt": -1.04, "Ag": -0.07, "Zn": 0.36}, "charges_of_unlike_sites_e": {"Zn1": 0.32, "Zn2": 0.3, "Zn3": 0.45}, "mean_basin_volumes_Å3": {"Pt": 20.4, "Ag": 15.8, "Zn": 12.1}}, "structure": {"cell": {"a": 8.545, "b": 3.864, "c": 8.176, "beta": 106.68}, "sites": [["Pt", "4i", 0.3193, 0, 0.7644], ["Ag", "2a", 0, 0, 0], ["Zn", "4i", 0.0062, 0, 0.3333], ["Zn", "4i", 0.3353, 0, 0.4425], ["Zn", "4i", 0.3366, 0, 0.112]], "relaxed_in": "r²SCAN", "starting_structure": "a calculated one from the Alexandria database"}, "ground_state": {"method": "r²SCAN", "program": "our DFT code", "energy_above_hull_meV_per_atom": 56, "magnetic_order": "none"}, "run_times": {"this_property": ["Our DFT code, r²SCAN single point with Bader charges (9 atoms, 675 k-points): 17 s on 16 vCPUs (AMD EPYC)."]}}